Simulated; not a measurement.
{"formula": "Cu2AuGa", "space_group": "Pmmn", "property": "surface energy and work function", "of": {"face": "(1 0 0)", "termination": "Cu2AuGa, with Cu2AuGa at 2.14 Å beneath it as cut"}, "method": {"name": "r²SCAN on a slab", "program": "dft", "known_error": "In our r²SCAN tests, work functions were 0.2 eV too low on average and up to 0.7 (37 faces of 16 crystals), and five elements' mean surface energies within 21% of measurement; compounds' are untested."}, "notes": ["The surface stress is rough: in our test on one face of a metal, it went from 0.8 to 1.9 N/m with the mesh and the thickness.", "The cut breaks 15.5 Cu–Au (2.72 Å), 15.5 Cu–Ga (2.63 Å), 7.8 Au–Ga (2.69 Å) and 7.8 Cu–Cu (2.58 Å) bonds per nm², for the two new faces together.", "The slab is bare and stoichiometric. A learned potential (PET-OMat) chose its cut and starting positions, from which r²SCAN relaxed it. A reconstruction may have been missed, and no other thickness was tried.", "The values leave out spin–orbit coupling."], "structure": {"origin_choice": 2, "cell": {"a": 4.28, "b": 5.405, "c": 4.773}, "sites": [["Cu", "4e", 0.25, 0.005, 0.1507], ["Au", "2a", 0.25, 0.25, 0.6498], ["Ga", "2b", 0.25, 0.75, 0.6928]], "relaxed_in": "r²SCAN", "starting_structure": "a calculated one from the Open Quantum Materials Database", "slab": {"atoms": 24, "thickness_A": 12.8, "surface_cell": {"a": 4.77, "b": 5.4, "gamma": 90.0}}}, "values": {"surface_energy_J_per_m2": 1.15, "work_function_eV": 4.85, "tensile_surface_stress_averaged_over_directions_N_per_m": 3.6, "outer_atoms_move_out_from_slab_middle_A": {"Cu": -0.03, "Au": 0.03, "Ga": 0.14}}, "ground_state": {"method": "r²SCAN", "program": "dft", "energy_above_hull_meV_per_atom": 6, "magnetic_order": "none"}, "run_times": {"this_property": ["The learned potential PET-OMat, first guess at the structure, which DFT may not use (8 atoms): 9 s on 4 vCPUs (AMD EPYC).", "The learned potential PET-OMat, screening and relaxations of candidate slabs, 3 runs (at most 112 atoms): from 22 s (1 face) to 1.8 min (12 faces) on 16 vCPUs (AMD EPYC), summing to 3.2 min.", "r²SCAN relaxation in a fixed cell, 5 runs (cell with vacuum): from 20 s (24 atoms, 63 k-points, 4 steps) to 2.6 min (48 atoms, 36 k-points, 5 steps) on 16 vCPUs (Intel Xeon), summing to 6.3 min.", "r²SCAN single point, 9 runs: from 13 s (8 atoms, 1,820 k-points) to 3.3 min (48 atoms, 78 k-points, cell with vacuum) on 16 vCPUs, summing to 8.0 min.", "Together these used 4.7 vCPU-hours.", "These runs were for 5 cuts of its faces together."]}}